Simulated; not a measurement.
{"formula": "Cu3NiBr8", "space_group": "C2/m", "property": "magnetic ground state among collinear orders", "method": {"name": "r²SCAN+U+rVV10 (U = 2.4 eV on Ni)", "program": "dft", "known_error": "On oxides and halides with a U in our tests, it told rightly whether a magnet has a net moment or is an antiferromagnet in 158 of 184, missed measured ordered moments by 0.3 μB on average, and gave an order to 10 of 11 that really have none. Its competing phases and elements may have used any of our builds. Put on one zero, their energies agreed within 0.13 meV per atom in nine of ten, but about one magnetic run in fifty ended in another state."}, "notes": ["The moments are spins alone, and a site's is that within a sphere whose radius is about 0.4 of its atom's shortest bond.", "A label such as Cu1 counts that element's sites, in the structure's order.", "r²SCAN binds monovalent Cu in halides too weakly against divalent Cu and the metal, by 0.3 to 0.5 eV for each Cu atom in our tests against measurement. So it makes the real CuCl, CuBr and CuI unstable, and halides with less Cu too stable."], "caution": "Some of these results are doubtful; see the notes after them.", "structure": {"cell": {"a": 13.611, "b": 7.047, "c": 7.176, "beta": 122.03}, "sites": [["Cu", "2a", 0, 0, 0], ["Cu", "4e", 0.25, 0.25, 0], ["Ni", "2b", 0, 0.5, 0], ["Br", "4i", 0.2585, 0, 0.2397], ["Br", "4i", 0.2654, 0, 0.7764], ["Br", "8j", 0.0052, 0.2435, 0.2447]], "relaxed_in": "r²SCAN+U+rVV10 (U = 2.4 eV on Ni)", "starting_structure": "a calculated one from the Alexandria database"}, "values": {"magnetic_order": "antiferromagnetic", "kind_of_order_is_decided_in_this_method": true, "net_moment_μB_per_formula_unit": 0.0, "site_moments_μB": {"Cu1": [0.48, -0.48], "Cu2": [0.49, -0.49], "Ni": [1.62, -1.62], "Br1": [0.16, -0.16, 0.0], "Br2": [0.19, -0.19, 0.04, -0.04], "Br3": [0.12, -0.12, 0.03, -0.03]}, "list_of_orders": [{"order": "the ground state's order (spins opposed in half of the Cu1–Ni pairs at 3.54 Å, 1/4 of the Cu2–Ni pairs at 3.82 Å and 3/4 of the Cu1–Cu2 pairs at 6.38 Å)", "energy_meV_per_magnetic_atom": -10.4}, {"order": "spins opposed in half of the Cu1–Ni pairs at 3.54 Å, 3/4 of the Cu2–Ni pairs at 3.82 Å and 3/4 of the Cu1–Cu2 pairs at 6.38 Å", "energy_meV_per_magnetic_atom": -8.1}, {"order": "spins opposed in half of the Cu1–Ni pairs at 3.54 Å, 1/4 of the Cu2–Ni pairs at 3.82 Å and 1/4 of the Cu1–Cu2 pairs at 6.38 Å", "energy_meV_per_magnetic_atom": -6.9}, {"order": "parallel spins", "energy_meV_per_magnetic_atom": 0}, {"order": "spins opposed in all of the Cu1–Ni pairs at 3.54 Å, all of the Cu2–Ni pairs at 3.82 Å and all of the Cu1–Cu2 pairs at 6.38 Å", "energy_meV_per_magnetic_atom": 4.0}, {"order": "Cu opposed to Ni (spins opposed in all of the Cu1–Ni pairs at 3.54 Å, all of the Cu2–Ni pairs at 3.82 Å and none of the Cu1–Cu2 pairs at 6.38 Å)", "energy_meV_per_magnetic_atom": 9.7}]}, "ground_state": {"method": "r²SCAN+U+rVV10", "program": "dft", "energy_above_hull_meV_per_atom": 16}, "notes_on_the_results": {"notes": ["By their coarse meshes of k-points, the list's energies can be several meV off.", "Spins are opposed in half of the Cu1–Ni pairs at 3.52 Å and in half of the Cu2–Cu2 pairs at 3.52 Å. The spins form (1 1 −1) layers 2.5 Å apart, two up and two down.", "This is the lowest state found from 17 collinear starts. The list's distances and energies, per Cu or Ni atom, are from rougher runs with fewer k-points, on the structure relaxed from parallel spins. With the two compared states relaxed and with the full k-points, this state lies 12.7 meV per Cu or Ni atom below parallel spins. The list leaves out further states, from −6.1 up.", "In its magnetic order, a distortion shifts atoms by up to 0.01 Å, which is averaged out in the structure that is given. Before that averaging, Cu2 has 6 Br (4 at 2.42 to 2.47 and 2 at 2.94 to 2.96 Å).", "The crystal has moments on Cu, which has no U, and in our tests on such compounds the gap in r²SCAN+U+rVV10 was typically a third of HSE06's."]}}